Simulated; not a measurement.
{"formula": "ScP2S6", "space_group": "R3", "property": "plasma frequency and Fermi velocity", "method": {"name": "r²SCAN+rVV10", "program": "The DFT code and BoltzTraP2 26.3.1", "known_error": "In our tests on 28 metals, its plasma frequencies missed the measured ones by 13% in the median and were mostly too high, most of all in the magnets Fe and FeSn, at 1.7 and 2.6 times the measured."}, "notes": ["BoltzTraP2 interpolated the bands from 455 irreducible k-points. The sums over the Fermi surface are at 300 K, without spin–orbit coupling. The plasma frequency is Drude's, unscreened. All electrons are taken to have one mean free path λ, which isn't calculated. Correlations that make electrons heavier are left out."], "structure": {"cell": {"a": 6.071, "c": 19.154}, "sites": [["Sc", "3a", 0, 0, 0], ["P", "3a", 0, 0, 0.2731], ["P", "3a", 0, 0, 0.393], ["S", "9b", 0.0184, 0.3389, 0.0857], ["S", "9b", 0.0214, 0.6844, 0.9134]], "relaxed_in": "r²SCAN+rVV10", "starting_structure": "a calculated one from the Alexandria database"}, "values": {"plasma_frequency_eV": 1.25, "rms_fermi_velocity_1e5_m_per_s": 1.59, "resistivity_times_mean_free_path_1e-16_ohm_m2": 51.2, "lowest_plasma_frequency_eV": 0.8, "highest_plasma_frequency_eV": 1.42, "resistivity_times_mean_free_path_along_best_axis_1e-16_ohm_m2": 39.6, "resistivity_times_mean_free_path_along_worst_axis_1e-16_ohm_m2": 124}, "ground_state": {"method": "r²SCAN+rVV10", "program": "dft", "energy_above_hull_meV_per_atom": 96, "magnetic_order": "none"}, "notes_on_the_results": {"notes": ["The plasma frequency is 1.42 eV in the ab plane and 0.80 along c, with a root mean square of 1.25. On their own k-mesh, these sums have 0.54 states per eV and atom at the Fermi level.", "The resistivity times λ is 39.6 × 10⁻¹⁶ Ω m² in the ab plane and 124 along c, with a harmonic mean of 51.2."]}, "run_times": {"this_property": ["r²SCAN+rVV10 single point with band energies, 5 runs (9 atoms, 245 k-points): from 8 s (bands at 74 k-points) to 15 s (bands at 320 k-points) on 16 vCPUs (AMD EPYC), summing to 65 s.", "BoltzTraP2, band interpolation and Boltzmann transport, 3 runs (9 atoms, 4 bands): from 3 s (74 irreducible k-points) to 4 s (455 irreducible k-points) on 4 vCPUs (AMD EPYC), summing to 10 s.", "Together these used 18 vCPU-minutes."]}}